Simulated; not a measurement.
{"formula": "KAl(BH4)4", "space_group": "Fddd", "property": "Bader charges", "method": {"name": "r²SCAN, with Bader's analysis of the density", "program": "our DFT code", "known_error": "In our tests on over 100 crystals, our DFT code's and VASP's mean charges of an element differed by 0.01 e in the median, and by about 0.3 e at most, in perchlorates, where our DFT code's match a calculation with all the electrons."}, "notes": ["Sites are numbered by element in the order of the structure's list, and are given only where an element's atoms differ by 0.05 e or more.", "A Bader charge is not an oxidation state: in a salt it's usually smaller, and in an alloy it also counts how the atoms share the space.", "Our own script averages the atoms' charges, and gives any maximum of the density on a bond between two like atoms of a non-metal or metalloid to those atoms.", "The remaining notes are on the crystal's structure and ground state.", "The gap in r²SCAN is typically 20 to 30% too narrow, by our tests."], "structure": {"origin_choice": 2, "cell": {"a": 9.733, "b": 12.135, "c": 14.653}, "sites": [["K", "8a", 0.125, 0.125, 0.125], ["Al", "8b", 0.125, 0.125, 0.625], ["B", "32h", 0.0233, 0.3074, 0.9774], ["H", "32h", 0.0149, 0.0469, 0.8049], ["H", "32h", 0.013, 0.3437, 0.7914], ["H", "32h", 0.0535, 0.0003, 0.6787], ["H", "32h", 0.1116, 0.279, 0.2909]], "relaxed_in": "r²SCAN", "starting_structure": "a calculated one from the Materials Project"}, "values": {"mean_charges_e": {"K": 0.89, "Al": 2.46, "B": 1.8, "H": -0.66}, "charges_of_unlike_sites_e": {"H1": -0.62, "H2": -0.7, "H3": -0.7, "H4": -0.63}, "mean_basin_volumes_Å3": {"K": 22.2, "Al": 4.0, "B": 3.8, "H": 10.7}}, "ground_state": {"method": "r²SCAN", "program": "our DFT code", "energy_above_hull_meV_per_atom": 0, "magnetic_order": "none"}, "run_times": {"this_property": ["Our DFT code, r²SCAN single point with Bader charges (44 atoms, 105 k-points): 14 s on 16 vCPUs (AMD EPYC)."]}}